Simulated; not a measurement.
{"formula": "CaSi(BO3)2", "space_group": "R-3", "property": "point defect", "of": {"defect": "Ge on B's site"}, "method": {"name": "HSE06 supercell at one k-point, with the atoms held where r²SCAN left them after a search in PBEsol, and corrected for its size", "program": "VASP 6.6.1, with our DFT code for the band gap and the permittivities, and pydefect 0.10.1 for the correction"}, "notes": ["Charges from +1 to −1 were calculated, in a supercell of 110 atoms whose images lie 10.6 Å apart. There, at one mean-value k-point, away from Γ, VASP relaxed ten defect structures with PBEsol, and then, with r²SCAN, the best at each charge that the defect held. A relaxation stops, often at its first step in the second functional, once it is predicted to gain under 4 meV more in the first or 8 meV in the second, and that gain is counted. One that runs out of steps may have up to 50 meV left. The size correction (after Kumagai and Oba) uses a static permittivity of 7.3 to 9.0 by axis.", "Only the nearest neighbours are listed, so longer bonds may be left out.", "The remaining notes are on the crystal's structure and ground state.", "The gap in r²SCAN is typically 20 to 30% too narrow, by our tests."], "caution": "Some of these results are doubtful; see the notes after them.", "structure": {"cell": {"a": 4.616, "c": 15.314}, "sites": [["Ca", "3a", 0, 0, 0], ["Si", "3b", 0, 0, 0.5], ["B", "6c", 0, 0, 0.2307], ["O", "18f", 0.0102, 0.4048, 0.9016]], "relaxed_in": "r²SCAN", "starting_structure": "a calculated one from the Open Quantum Materials Database"}, "values": {"host_band_gap_eV": 7.85, "stable_charges": [1, -1], "transition_levels": [{"charges": "+1/-1", "above_valence_band_eV": 5.07, "below_conduction_band_eV": 2.78}]}, "ground_state": {"method": "r²SCAN", "program": "our DFT code", "energy_above_hull_meV_per_atom": 68, "magnetic_order": "none"}, "notes_on_the_results": {"notes": ["VASP then ran HSE06 on three of the defect's structures and on the perfect cell, with the atoms held. Those are the states that were stable in r²SCAN or might become so, and the hybrid hasn't tested any other charge. The valence-band top is the perfect cell's highest level, moved by r²SCAN's step from its k-point to the true top, and the gap of 7.9 eV is HSE06's by our DFT code.", "As the Fermi level rises through the gap, the defect's charge goes from +1 to −1. (+1/−1) lies 5.07 eV above the valence-band top and 2.78 eV below the conduction-band bottom. It takes more than one electron at once (negative U), and there the charge 0 lies 0.16 eV higher.", "Counting from the valence-band top, the study from r²SCAN's energies, in the same gap, has (+1/−1) at 4.99 eV.", "At a charge of +1, it has 6 O at 1.78 to 2.06 Å, where B had 3 O at 1.37 Å, and lies 0.6 Å off the site. At a charge of −1, it has 3 O at 1.83 Å, where B had 3 O at 1.37 Å, and lies 0.8 Å off the site.", "HSE06 often makes so wide a gap too narrow, by a few tenths of an eV or, in the widest, by over 2 eV, so levels may lie further from one edge or both than is given, and one just inside the true gap may be missed."], "on_the_method": {"known_error": "Twenty donors' levels were 0.13 eV from measured ones on average, but the eight deeper than 0.1 eV were 0.3 off and the worst 1.2."}}, "run_times": {"this_property": ["Our DFT code, r²SCAN single point (10 atoms, 100 k-points): 5 s on 4 vCPUs (AMD EPYC).", "Our DFT code, HSE06 single point with band energies (10 atoms, 4×4×4 k-mesh, bands at 2 k-points): 29 s on 16 vCPUs (AMD EPYC).", "Our DFT code, r²SCAN single point with band energies (10 atoms, 200 k-points, bands at 4 k-points): 9 s on 4 vCPUs (AMD EPYC).", "Our DFT code, r²SCAN DFPT Γ-point phonons, permittivity and Born charges with their ground state (10 atoms, 100 k-points, further k-points of its own for the field's response): 13 s on 16 vCPUs (AMD EPYC).", "pydefect, finite-size charge corrections, 11 runs: 2 to 3 s each on 4 vCPUs, summing to 29 s.", "Its runs, timed or not, include those on the perfect crystal, and the semilocal search for the defect's structures."]}}